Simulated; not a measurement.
{"formula": "C", "space_group": "Fd-3m", "property": "relaxed structure and ground state", "method": {"name": "B3LYP", "program": "dft", "in_general": "The crystal is relaxed with density functional theory in a plane-wave PAW code, using B3LYP, a hybrid functional that was fitted to molecules, with a fifth of exact exchange, with spin. DFT starts from a learned potential's guess (PET-MAD or PET-OMat) where that lies near the starting structure, and from the starting structure too where the guess goes far. A few collinear magnetic orders are tried wherever a moment survives, and the relaxation keeps the starting symmetry unless such an order lowers it. All this is at 0 K, for perfectly ordered crystals, without zero-point energy, spin–orbit coupling, a Hubbard U or long-range dispersion forces. Here r²SCAN relaxes each crystal first and searches its magnetic orders. B3LYP then relaxes it again on a coarser k-mesh, and its energy is corrected to the usual mesh by the change that r²SCAN shows between the two. In HSE06, where we tested it, that leaves an error of about 2 meV per atom in an insulator, and up to 20 in a metal. Where both functionals give a crystal no moments and a gap of over 0.15 eV, and r²SCAN shows that the coarser mesh displaces its structure, that is corrected in the same way."}, "values": {"volume_Å3_per_atom": 5.68, "density_g_per_cm3": 3.51, "formation_energy_eV_per_atom": 0.229, "band_gap_eV": 5.98, "least_direct_gap_eV": 7.43, "magnetic_order": "none"}, "structure": {"origin_choice": 2, "cell": {"a": 3.568}, "sites": [["C", "8a", 0.125, 0.125, 0.125]], "relaxed_in": "B3LYP", "starting_structure": "a measured one from the Crystallography Open Database", "before_relaxation": {"space_group": "Fd-3m", "origin_choice": 2, "cell": {"a": 3.567}, "sites": [["C", "8a", 0.125, 0.125, 0.125]]}}, "measured": ["Measured at 293 K: a = 3.567 Å (Houben et al., Journal of Applied Crystallography, 2023; COD 2300702). The relaxed volume is 0.1% larger."], "notes_on_the_results": {"notes": ["Relaxed C: space group Fd-3m, 2 atoms in the primitive cell, 5.68 Å³ per atom, 3.51 g/cm³", "Neighbours: C has 4 C at 1.54 Å.", "Formation energy: 0.229 eV per atom, from graphite (space group P6_3/mmc).", "Magnetism: no moments.", "r²SCAN had relaxed the crystal to 5.64 Å³ per atom.", "Band gap (B3LYP): 5.98 eV, indirect, from Γ to a point near k = (0.72, 0, 0). The least direct gap is 7.43 eV, at Γ. On this structure r²SCAN's gap is 4.35 eV, and its least direct gap is 5.88 eV. Here k is in the reciprocal axes of the conventional cell."]}, "run_times": {"this_calculation": ["r²SCAN single point, 4 runs (2 atoms): from 1 s (9×9×9 k-mesh, spin-polarised) to 1 s (6×6×6 k-mesh) on 4 vCPUs (Intel Xeon), summing to 4 s.", "r²SCAN relaxation (2 atoms, 9×9×9 k-mesh, 4 steps): 1 s on 4 vCPUs (Intel Xeon).", "B3LYP relaxation (2 atoms, 6×6×6 k-mesh, 4 steps): 2 s on 16 vCPUs (Intel Xeon).", "r²SCAN single point with band energies, 2 runs (2 atoms, 9×9×9 k-mesh): 1 s (bands at 146 k-points) and 1 s (bands at 8 k-points) on 4 vCPUs (Intel Xeon).", "B3LYP single point with band energies (2 atoms, 432 k-points, bands at 2 k-points): 2 s on 16 vCPUs (Intel Xeon).", "Together these used 92 vCPU-seconds."]}}